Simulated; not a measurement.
{"formula": "MgSnI4", "space_group": "C2/m", "property": "refractive index and optical absorption", "method": {"name": "r²SCAN+rVV10 by independent particles, moved to HSE06's gap, without excitons, local fields, phonons or spin–orbit coupling", "program": "dft", "known_error": "In our tests on 54 crystals with direct gaps over 1.2 eV, it missed the refractive index measured below the gap by 3% on average, while Abbe numbers were about a quarter too high, and absorption near the edge was often only half the measured."}, "notes": ["Local fields would lower the index and the absorption most for light polarised perpendicular to its layers. In our tests on four layered semiconductors, that index less the one within the layers was 0.2 to 0.6 too high, so a large birefringence may be half the real one, and a small one many times too small or of the wrong sign. If p, d or f levels of I form a band edge, spin–orbit coupling mixes them, which can shrink the spread between polarisations.", "The onsets share the error of HSE06's gap. In our tests on 31 oxides and halides of Zn, Cd, Ga, In, Ge, Sn or Sb, HSE06's gap was nearly always narrower than the measured one, by 0.55 eV on average.", "Coordinates of k are in the reciprocal axes of the conventional cell.", "The remaining notes are on the crystal's structure and ground state.", "The gap of a halide in r²SCAN+rVV10 is typically 25 to 35% too narrow, by our tests.", "With spin–orbit coupling a gap in r²SCAN+rVV10 is usually too narrow, so it needn't be nearer the real one than the gap without."], "caution": "Some of these results are doubtful; see the notes after them.", "structure": {"cell": {"a": 15.682, "b": 4.291, "c": 7.641, "beta": 117.99}, "sites": [["Mg", "2a", 0, 0, 0], ["Sn", "2d", 0, 0.5, 0.5], ["I", "4i", 0.128, 0, 0.8176], ["I", "4i", 0.3773, 0, 0.7312]], "relaxed_in": "r²SCAN+rVV10", "starting_structure": "a calculated one, made by putting other elements into a structure from the Materials Project or the Crystallography Open Database and relaxing it with the learned potential PET-OMat"}, "values": {"refractive_index_at_long_wavelengths": 2.37, "electronic_permittivity": 5.61, "refractive_index_at_589_nm": 2.56, "refractive_index_at_589_nm_by_polarisation": {"at 17° from a": 2.45, "along b": 2.57, "at 11° from c": 2.64}, "birefringence_at_long_wavelengths": 0.138, "birefringence_at_589_nm": 0.184, "abbe_number": 8.7, "onset_of_direct_absorption_at_1_per_μm_eV": 2.91, "onset_above_band_gap_eV": 0.27, "onset_of_direct_absorption_at_10_per_μm_eV": 3.28, "direct_absorption_at_589_nm_per_μm": 0, "efficiency_of_an_ideal_solar_cell_0.5_μm_thick_by_direct_absorption_percent": 5.0}, "ground_state": {"method": "r²SCAN+rVV10", "program": "dft", "energy_above_hull_meV_per_atom": 16, "magnetic_order": "none"}, "notes_on_the_results": {"notes": ["Every transition is moved up by 0.35 eV, which makes the least direct gap 2.82 eV, as in HSE06. The band gap in HSE06 is 2.64 eV, and without phonons nothing is absorbed between the two.", "The transition across r²SCAN+rVV10's least direct gap, at the zone-boundary point k = (0, 0, 0.5), is allowed: its Kane energy 2|p|²/m is 2.11 eV, as a mean over polarisations.", "Some polarisation reaches 1 per μm at 2.83 eV, and at 3.16 eV all of them do, a spread of 0.33 eV. The first polarisation lies nearly perpendicular to the ab plane and the last at 6° from a, 88° apart.", "Up to 10 eV, the mean ε₂, smoothed by 0.1 eV, has peaks of 8.9 at 5.1 eV and 6.8 at 8.2 eV.", "Sunlight (AM1.5G) offers 4.6 mA/cm² above the band gap of 2.64 eV, of which a film 500 nm thick on a mirror, with no reflection at its front, absorbs 2.4 by direct transitions. With only the radiative loss of a perfect absorber with that gap, a film's efficiency would be 5.0%.", "Spin–orbit coupling, which is left out, narrows the least direct gap by 0.16 eV, and may move the onsets by as much. The Abbe number would be lower, with the edge so near to blue light."]}, "run_times": {"this_property": ["HSE06 single point with band energies (6 atoms, 48 k-points, bands at 7 k-points): 15 s on 16 vCPUs (Intel Xeon).", "r²SCAN+rVV10 single point with independent-particle optics (6 atoms, 80 k-points, 85 bands, k·p interpolation between the k-points): 70 s on 4 vCPUs (Intel Xeon).", "r²SCAN+rVV10 single point with independent-particle optics (6 atoms, 80 k-points, 1 k-point for the optics, 14 empty bands): 32 s on 4 vCPUs (Intel Xeon).", "Together these used 11 vCPU-minutes."]}}